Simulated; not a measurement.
{"formula": "Ag2CdGeTe3Se", "space_group": "Cm", "property": "point defect", "of": {"defect": "F on Se's site"}, "method": {"name": "HSE06 supercell at one k-point, with the atoms held where r²SCAN+rVV10 left them after a search in PBEsol, and corrected for its size", "program": "VASP 6.6.1, with our DFT code for the band gap and the permittivities, and pydefect 0.10.1 for the correction", "known_error": "Twenty donors' levels were 0.13 eV from measured ones on average, but the eight deeper than 0.1 eV were 0.3 off and the worst 1.2."}, "notes": ["Charges from +1 to −1 were calculated, in a supercell of 48 atoms whose images lie 11.6 Å apart. There, at one mean-value k-point, away from Γ, VASP relaxed eleven defect structures with PBEsol, and then, with r²SCAN+rVV10, the best at each charge that the defect held. A relaxation stops, often at its first step in the second functional, once it is predicted to gain under 4 meV more in the first or 8 meV in the second, and that gain is counted. One that runs out of steps may have up to 50 meV left. The size correction (after Kumagai and Oba) uses a static permittivity of 11.3 to 12.0 by axis, from our DFT code's perturbation theory with r²SCAN. That functional gives this crystal a direct gap of only 0.30 eV, so the permittivity is a rough one, from a coarse k-mesh that avoids the points of high symmetry.", "Only the nearest neighbours are listed, so longer bonds may be left out.", "A shallow level's depth isn't the hybrid's own, since the model takes its mass and permittivity from the study in r²SCAN.", "The remaining notes are on the crystal's structure and ground state.", "The ground state's two gaps alone don't show whether spin–orbit coupling has inverted the bands.", "r²SCAN+rVV10 puts Cu's and Ag's filled d levels too high, so such a compound's gap is typically 0.6 to 1.1 eV too narrow, and can close.", "With spin–orbit coupling a gap in r²SCAN+rVV10 is usually too narrow, unless the bands are inverted, so it needn't be nearer the real one than the gap without."], "structure": {"cell": {"a": 8.714, "b": 8.848, "c": 7.561, "beta": 124.39}, "sites": [["Ag", "4b", 0, 0.2339, 0], ["Cd", "2a", 0.5094, 0, 0.4776], ["Ge", "2a", 0.0196, 0, 0.4802], ["Te", "2a", 0.6554, 0, 0.2217], ["Te", "4b", 0.1229, 0.234, 0.7317], ["Se", "2a", 0.1312, 0, 0.2537]], "relaxed_in": "r²SCAN+rVV10", "starting_structure": "a calculated one from the Open Quantum Materials Database"}, "values": {"host_band_gap_eV": 0.64, "stable_charges": [1, 0], "transition_levels": [{"charges": "+1/0", "above_valence_band_eV": 0.63, "below_conduction_band_eV": 0.01, "kind": "shallow donor"}]}, "ground_state": {"method": "r²SCAN+rVV10", "program": "our DFT code", "energy_above_hull_meV_per_atom": 27, "magnetic_order": "none"}, "notes_on_the_results": {"notes": ["VASP then ran HSE06 on two of the defect's structures and on the perfect cell, with the atoms held. Those are the states that were stable in r²SCAN or might become so, and the hybrid hasn't tested any other charge. The valence-band top is the perfect cell's highest level, moved by r²SCAN's step from its k-point to the true top, and the gap of 0.6 eV is HSE06's by our DFT code. These values leave out spin–orbit coupling, which narrows the ground state's gap by 0.11 eV.", "As the Fermi level rises through the gap, the defect's charge goes from +1 to 0. (+1/0) is shallow: no deeper state of its electron was found, and a hydrogen-like model with a calculated band mass of 0.11 free-electron masses binds it by roughly 0.011 eV. No negative state was found to be stable in the gap (though −1 misses by only 0.01 eV).", "Counting from the valence-band top, the study from r²SCAN+rVV10's energies, in the same gap, has (+1/−1) at 0.37 eV.", "At a charge of +1, it has 1 Ge at 1.77 Å, where Se had 1 Ge at 2.40 Å, 2 Ag at 2.61 Å and 1 Cd at 2.72 Å (of which 2 Ag are now 3.75 to 3.78 Å away and 1 Cd is now 3.71 Å away), and lies 0.9 Å off the site, and 2 Ag atoms have moved 0.7 Å away from the defect's site."]}, "run_times": {"this_property": ["Our DFT code, r²SCAN single point, 2 runs (8 atoms): 9 s (36 k-points) and 26 s (180 k-points) on 4 vCPUs (AMD EPYC).", "Our DFT code, r²SCAN single point with band energies (8 atoms, 100 k-points, bands at 147 k-points): 17 s on 16 vCPUs (AMD EPYC).", "Our DFT code, r²SCAN single point with band energies, 3 runs (8 atoms): from 18 s (75 k-points, bands at 4 k-points) to 22 s (100 k-points, bands at 30 k-points) on 4 vCPUs (AMD EPYC), summing to 59 s.", "Our DFT code, HSE06 single point with band energies, 2 runs (8 atoms, 75 k-points): 2.5 min (bands at 3 k-points) and 5.2 min (bands at 5 k-points) on 16 vCPUs (AMD EPYC).", "Our DFT code, HSE06 single point (8 atoms, 75 k-points): 2.1 min on 16 vCPUs (AMD EPYC).", "Our DFT code, r²SCAN DFPT permittivity and Born charges with their ground state (8 atoms, 32 k-points): 3.3 min on 16 vCPUs (AMD EPYC).", "Our DFT code, r²SCAN DFPT Γ-point phonons with their ground state (8 atoms, 32 k-points): 12 min on 16 vCPUs (AMD EPYC).", "pydefect, finite-size charge corrections, 12 runs: 2 to 3 s each on 4 vCPUs (AMD EPYC), summing to 32 s.", "Its runs, timed or not, include those on the perfect crystal, and the semilocal search for the defect's structures."]}}